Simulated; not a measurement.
{"formula": "In6MoO12", "space_group": "R-3", "property": "point defect", "of": {"defect": "In vacancy"}, "method": {"name": "r²SCAN supercell at one k-point, searched from several starting structures in PBEsol, corrected for its size, and set against HSE06's band edges", "program": "VASP 6.6.1, with our DFT code for the band edges and the permittivity, and pydefect 0.10.1 for the correction"}, "notes": ["Charges from +3 to −3 were calculated, in a supercell of 76 atoms whose images lie 9.5 Å apart. There, at one mean-value k-point, away from Γ, VASP relaxed 67 defect structures with PBEsol, and then, with r²SCAN, the best at each charge that the defect held. A relaxation stops, often at its first step in the second functional, once it is predicted to gain under 4 meV more in the first or 8 meV in the second, and that gain is counted. One that runs out of steps may have up to 50 meV left. The size correction (after Kumagai and Oba) uses a static permittivity of 21 to 99 by axis.", "At a charge of −1 or above, the vacancy's holes can bond the anions around it in many ways. So further starting structures brought those anions together, or moved one towards the empty site. The most promising new structures, if any, were also relaxed in r²SCAN, and count where it finds them clearly lower. A still lower one isn't ruled out.", "Each charge's spin was chosen at a k-point that splits degenerate levels, and in PBEsol unless another came close there, so a higher one may be the true one. Only the nearest neighbours are listed, so longer bonds may be left out. In such a compound of Mo, HSE06's gap may be too wide as well as too narrow, and the levels' depths err with it. The edges' error also passes into the formation energies of charged states, and of those with a shallow or localised carrier.", "The remaining notes are on the crystal's structure and ground state.", "The gap in r²SCAN is typically 20 to 30% too narrow, by our tests."], "caution": "Some of these results are doubtful; see the notes after them.", "values": {"host_band_gap_eV": 3.67, "stable_charges": [2, -3], "further_charges_may_be_stable": true, "transition_levels": [{"charges": "+2/-3", "above_valence_band_eV": 1.77, "below_conduction_band_eV": 1.89}], "formation_energy_with_fermi_level_at_valence_band_top_eV": {"+2": 1.01, "+1": 2.9, "0": 4.77, "-1": 6.87, "-3": 9.88}, "formation_energy_with_fermi_level_in_mid_gap_eV": 4.38, "growth_for_these_energies": {"favours_the_defect": "most", "chemical_potentials_from_elements_at_0_K_eV": {"In": -2.98}, "in_equilibrium_with": ["the phases into which the crystal would decompose, in its place", "O₂ gas at 1000 K and 1 bar", "solid In₂O₃ from the Materials Project"]}, "opposite_growth": {"chemical_potentials_from_elements_at_0_K_eV": {"In": -1.38}, "in_equilibrium_with": ["the phases into which the crystal would decompose, in its place", "solid In₂O₃ from the Materials Project", "solid In₂Mo₃O₁₂ from the Materials Project", "solid MoO₂ from the Materials Project"], "adds_to_formation_energy_eV": 1.6}, "unpaired_electrons": {"+2": 1, "-3": 0}, "capture_of_a_carrier": {"charge_before": 1, "captures": "hole", "zero_phonon_line_eV": 1.89, "relaxation_energy_eV": 1.11, "mean_phonon_energy_meV": null, "huang_rhys_factor": null, "classical_barrier_to_nonradiative_capture_eV": null, "emission_peak_if_radiative_eV": 0.78, "emission_width_at_300_K_eV": 0.58}}, "structure": {"cell": {"a": 9.508, "c": 8.951}, "sites": [["In", "18f", 0.0336, 0.2497, 0.6445], ["Mo", "3a", 0, 0, 0], ["O", "18f", 0.0172, 0.1768, 0.8814], ["O", "18f", 0.0195, 0.2187, 0.3946]], "relaxed_in": "r²SCAN", "starting_structure": "a calculated one from the Alexandria database"}, "ground_state": {"method": "r²SCAN", "program": "our DFT code", "energy_above_hull_meV_per_atom": 32, "magnetic_order": "none"}, "notes_on_the_results": {"notes": ["Aligned by the mean electrostatic potential, HSE06's valence-band top lies 0.74 eV below r²SCAN's, and its conduction-band bottom 0.20 eV above r²SCAN's, whose gap is 2.73 eV with the supercell's settings. Unless it is said below, a deep level stays put while those edges move, so its depth changes by that edge's shift.", "The level (+2/−3) takes more than one electron at once (negative U), and there the charge +1 lies 0.11 eV higher, 0 lies 0.21 eV higher, −1 lies 0.54 eV higher and −2 lies 0.36 eV higher with its hole self-trapped (and its self-interaction taken out).", "At a charge of −3, its 6 nearest O (at first 2.07 to 2.29 Å away) move by 0.1 to 0.3 Å outwards. At a charge of +2, with one unpaired electron and 89% of the atoms' spin on three O, one O atom nearby moves 2.2 Å, into the empty site, and then has 2 O at 1.35 to 1.38 Å.", "At a charge of −1 it or the atoms near it can rearrange, but the best such structure that was found misses being stable by 0.54 eV where it comes nearest: one O atom nearby moves 1.0 Å, and then has 1 O at 1.41 Å, while one other O atom moves 0.9 Å.", "These energies put the crystal 32 meV per atom above its competing phases of other formulas, so it is taken as level with them, which narrows the chemical potentials' range or fixes them.", "At a charge of +1 the defect can capture a hole from the valence-band top, which frees 1.89 eV. The atoms then rearrange, by 14.2 amu^½ Å in mass-weighted distance, and give 1.11 eV to phonons, so the emission peaks at 0.78 eV. Of that relaxation, 0.27 eV is the correction for the cell's size, mostly for the ions' polarisation beyond it. The motion and its forces are only those within the cell. An atom moves by 1.5 Å or more, so that distance is too long if a like site lies nearer. By the forces that set off that motion, the phonons' mean energy is 19 meV, and so the Huang–Rhys factor is 59. That makes the band 0.34 eV wide at half its height in the cold, and 0.58 eV at 300 K. The two states' parabolas cross 0.14 eV up, which is the classical barrier to capture without light. Any error in HSE06's gap passes into these energies. This capture is at the level (+2/+1), 1.89 eV above the valence-band top and 1.78 eV below the conduction-band bottom. That isn't among the levels above, since the state at a charge of +1 misses being stable by 0.11 eV where it comes nearest. In that state, with two unpaired electrons and 88% of the atoms' spin on two O, one O atom nearby moves 1.5 Å towards the site, and then has 1 O at 1.23 Å. One pair of parabolas doesn't describe so long a move, so the phonons' energy, the Huang–Rhys factor and the barrier can't be trusted. The hole is taken from its band's edge, though by this method it first traps itself in this crystal, by 0.85 eV, which would lower the zero-phonon line by as much. In our tests in GaN, this method's emission peaks were 0.15 to 0.9 eV too low.", "These further numbers aren't settled. A state at a charge of +3 isn't counted, since this method can't put a further, loosely held hole on the same footing as the trapped first one. If it is counted, then by r²SCAN's own states, at +3, +2, +1, 0, −1, −2 and −3, without the trapped one, (+3/+2) lies 0.76 eV above the valence-band top.", "With the Fermi level at the valence-band top, Mo on In's site and a distant vacancy of Mo together cost 7.4 eV less, so there this vacancy may turn into such a pair.", "With the Fermi level at the valence-band top, the formation energy is 8.46 eV at a charge of −2. By these runs that charge is never stable.", "O₂ is taken as no richer than at 1000 K and 1 bar, and all else is at 0 K. With the Fermi level less than 0.37 eV below the conduction-band bottom its energy is below zero, so it would form until it had pushed the Fermi level back."], "on_the_method": {"known_error": "This sort of defect wasn't checked systematically, but donors' levels deeper than 0.1 eV were 0.4 eV from measured ones on average, and anion vacancies' 0.6 eV; formation energies were 0.5 eV off for Schottky and Frenkel pairs, nearly all in halides, and a like calculation of neutral oxygen vacancies was 0.8 eV off."}}, "run_times": {"this_property": ["Our DFT code, r²SCAN single point (19 atoms, 54 k-points): 9 s on 4 vCPUs (Intel Xeon 6975P-C).", "Our DFT code, HSE06 single point with band energies (19 atoms, 54 k-points, bands at 3 k-points): 57 s on 16 vCPUs (AMD EPYC).", "Our DFT code, r²SCAN single point with band energies (19 atoms, 100 k-points, bands at 4 k-points): 5 s on 16 vCPUs (Intel Xeon).", "Our DFT code, r²SCAN DFPT Γ-point phonons, permittivity and Born charges with their ground state (19 atoms, 81 k-points, further k-points of its own for the field's response): 62 s on 16 vCPUs (AMD EPYC).", "Our DFT code, r²SCAN DFPT Γ-point phonons with their ground state (19 atoms, 275 k-points): 84 s on 16 vCPUs (AMD EPYC).", "pydefect, finite-size charge corrections, 86 runs: 2 to 7 s each on 4 vCPUs, summing to 3.7 min.", "Its runs, timed or not, include those on the perfect crystal, and any on an element, but not those behind its hull of competing phases."]}}